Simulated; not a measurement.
{"formula": "Al(C4O4)(OH)·3H2O", "space_group": "P-1", "property": "effective masses", "method": {"name": "r²SCAN+rVV10 without spin–orbit coupling or phonons, as the bare bands' conductivity masses, averaged over each edge's carriers at 300 K", "program": "The DFT code and BoltzTraP2 26.3.1"}, "notes": ["A carrier's mass is the harmonic mean over directions.", "The distance to the next band is the least at one k-point, among the states within 0.1 eV of the edge.", "A density-of-states mass gives the effective density of states at 300 K, and can lie under the conductivity mass where a band isn't parabolic.", "Values are capped at 50 mₑ. A heavier mass is only rough, and the interpolation's noise can make it far too light.", "Coordinates of k are in the reciprocal axes of the conventional cell.", "The remaining notes are on the crystal's structure and ground state.", "In a crystal of molecules, the gap in r²SCAN+rVV10 was typically 35 to 45% narrower than by G₀W₀ in our tests."], "caution": "Some of these results are doubtful; see the notes after them.", "structure": {"cell": {"a": 7.164, "b": 7.255, "c": 8.034, "alpha": 96.39, "beta": 105.43, "gamma": 112.6}, "sites": [["Al", "2i", 0.1923, 0.1885, 0.1034], ["H", "2i", 0.1599, 0.9138, 0.8555], ["H", "2i", 0.2318, 0.4571, 0.3648], ["H", "2i", 0.2793, 0.8298, 0.0849], ["H", "2i", 0.2895, 0.5689, 0.2057], ["H", "2i", 0.4017, 0.644, 0.7438], ["H", "2i", 0.4576, 0.7242, 0.9558], ["H", "2i", 0.4905, 0.1121, 0.7775], ["C", "2i", 0.0712, 0.2532, 0.7547], ["C", "2i", 0.0792, 0.3287, 0.5951], ["C", "2i", 0.1212, 0.9307, 0.3482], ["C", "2i", 0.1223, 0.8546, 0.5101], ["O", "2i", 0.1104, 0.9267, 0.9572], ["O", "2i", 0.195, 0.3216, 0.9139], ["O", "2i", 0.2122, 0.4794, 0.5637], ["O", "2i", 0.2344, 0.0972, 0.3183], ["O", "2i", 0.2369, 0.9222, 0.6689], ["O", "2i", 0.2372, 0.4364, 0.2424], ["O", "2i", 0.3799, 0.773, 0.136], ["O", "2i", 0.4851, 0.2613, 0.1435]], "relaxed_in": "r²SCAN+rVV10", "starting_structure": "a calculated one from the Materials Cloud three-dimensional crystals database, as copied in the data set Massive Atomic Diversity"}, "values": {"electron_mass_mₑ": 28, "electron_masses_by_direction_mₑ": {"at 10° from [1−11]": 17, "at 15° from [011]": 25, "at 23° from the normal to the bc plane": "over 50"}, "electron_density_of_states_mass_mₑ": 16, "effective_density_of_conduction_states_at_300_K_per_cm3": 1.7e+21, "conduction_bottom_at": "zone-boundary point k = (0.5, 0, −0.5)", "distance_to_the_next_conduction_band_eV": 0.01, "hole_mass_mₑ": 12, "hole_masses_by_direction_mₑ": {"at 9° from c": 4.8, "at 16° from the normal to the ac plane": 29, "at 17° from a": "over 50"}, "hole_density_of_states_mass_mₑ": 12, "effective_density_of_valence_states_at_300_K_per_cm3": 1.1e+21, "valence_top_at": "near k = (−0.32, 0.1, 0.46)", "distance_to_the_next_valence_band_eV": 0.07}, "ground_state": {"method": "r²SCAN+rVV10", "program": "dft", "energy_above_hull_meV_per_atom": 132, "magnetic_order": "none"}, "notes_on_the_results": {"notes": ["The conduction band comes within 0.02 eV of its bottom at a point near k = (−0.32, 0.1, 0.46) too.", "Electrons, whose edge lies at the zone-boundary point k = (0.5, 0, −0.5): 17.0 mₑ at 10° from [1−11], 24.6 at 15° from [011] and 110 at 23° from the normal to the bc plane, with a harmonic mean of 27.5. Their band comes within 0.02 eV of that edge at a point near k = (−0.32, 0.1, 0.46), where the gap counts as direct. Their density-of-states mass, with all bands and valleys, is 16.5 mₑ. At the edge's own wavevector, the next band lies 0.09 eV higher. Among the states within 0.1 eV of the edge, that vertical distance falls to about 0.01 eV.", "Holes, whose edge lies at a point near k = (−0.32, 0.1, 0.46): 4.77 mₑ at 9° from c, 28.7 at 16° from the normal to the ac plane and 73 at 17° from a, with a harmonic mean of 11.6. Their density-of-states mass, with all bands and valleys, is 12.4 mₑ. At the edge's own wavevector, the next band lies 0.12 eV lower. Among the states within 0.1 eV of the edge, that vertical distance falls to about 0.07 eV.", "HSE06 puts the valence top at Γ, so the holes' masses may differ from these."], "on_the_method": {"known_error": "We have no test on crystals of molecules or on bands as narrow as its electrons' and holes', whose masses depend strongly on the functional, and whose real carriers often hop as small polarons."}}, "run_times": {"this_property": ["r²SCAN+rVV10 single point with band energies, 5 runs (40 atoms, 36 k-points): from 5 s (bands at 1 k-point) to 24 s (bands at 320 k-points) on 16 vCPUs (AMD EPYC), summing to 79 s.", "BoltzTraP2, band interpolation and Boltzmann transport (40 atoms, 7 bands, 340 irreducible k-points): 6 s on 4 vCPUs (Intel Xeon).", "Together these used 21 vCPU-minutes."]}}